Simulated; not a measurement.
{"title": "First ligand exchange, on hydroxylated β-Ga₂O₃(010), with 5.8 terminal OH and 5.8 bridging OH per nm²: SnCl₄ binds at O–H and loses Cl as HCl", "sort": "first ligand exchange", "process": "Steps of this sort occur in a precursor's half-cycle of atomic layer deposition. These molecules and this surface are one of many combinations that were calculated for comparison, and need not be a working process.", "equation": "O–H* + SnCl₄ → O–SnCl₃* + HCl", "notation": "A star marks what is bound to the surface.", "surface": "hydroxylated β-Ga₂O₃(010), with 5.8 terminal OH and 5.8 bridging OH per nm²", "molecules": ["SnCl₄, tin tetrachloride", "HCl, hydrogen chloride"], "series": [{"series": "on several surfaces: SnCl₄ binds at X–H and loses Cl as HCl", "what_changes": "the surface", "here": "hydroxylated β-Ga₂O₃(010), with 5.8 terminal OH and 5.8 bridging OH per nm²"}, {"series": "on hydroxylated β-Ga₂O₃(010), with 5.8 terminal OH and 5.8 bridging OH per nm²: MCl₄ binds at O–H and loses Cl as HCl", "what_changes": "the central atom M", "here": "Sn"}, {"series": "on hydroxylated β-Ga₂O₃(010), with 5.8 terminal OH and 5.8 bridging OH per nm²: SnL₄ binds at O–H and loses L as HL", "what_changes": "the ligand L", "here": "Cl"}], "method": {"slab": "The slab was cut from the bulk crystal, with 6 planes, of which the lowest 2 are held. Water was split on it, at places that were sought with the learned potential PET-MAD and ranked in r²SCAN+rVV10. Its back has the same ending, which is held too. The cell has r²SCAN+rVV10's own lattice constants. For this record DFT relaxed all but the 64 held atoms of the slab's 168 (Ga₄₈H₃₂O₈₈), in a periodic cell of 11.59 by 12.21 Å at 104° (1.37 nm²) that is 27.5 Å high.", "dft": "Plane-wave PAW DFT in our DFT code, with a cutoff of 540 eV (around which the plane waves fade out), the Γ point alone, Gaussian smearing of 0.01 eV and a dipole correction. Each gas is one molecule in a box, at the same cutoff. Structures were converged on r²SCAN+rVV10's own forces, to 0.03 eV/Å unless a doubt says otherwise, by our optimiser, in which a learned potential only chooses the next point. Each energy is then a single point with a search for lower electronic states, magnetic ones included. The values in HSE06-D3(BJ), rev-vdW-DF2, RPBE and ωB97M-V are such single points on r²SCAN+rVV10's structures, and not those methods' own minima or saddles. RPBE has no dispersion term, so can put a state that dispersion binds, as it does a large adsorbed molecule, far too high.", "search": "Paths were searched with the potential PET-MAD (PET-MAD-S 1.6, learned from r²SCAN without spin), with D3(BJ) added. From 32 choices of reacting atoms it relaxed 224 poses with the bonds half made, tried to climb from 36 of them to saddles, and drove the bonds from 20 other starts, and found 9 paths, repeats included. The choices were of these sorts: at an OH bonded to one Ga, with that group's own hydrogen; at an OH bonded to one Ga, with the proton of a neighbour, an OH bonded to one Ga; at an OH bonded to one Ga, with the proton of a neighbour, an OH bonded to two Ga; at an OH bonded to two Ga, with that group's own hydrogen, from a start that also touches an OH bonded to one Ga; at an OH bonded to one Ga, with that group's own hydrogen, from a start that also touches an OH bonded to two Ga. A second learned potential made 174 further searches for saddles and relaxed 200 poses of the adsorbed gas. 6 of the lowest paths were then tried in DFT. The record gives one that runs downhill from the gas if there is one, and otherwise the lowest, preferring those without side reactions. Each saddle has a negative curvature in DFT, and was followed down on both sides. A lower path, or another reaction altogether, may exist. Any barrier between the gas and the path's start wasn't searched for in DFT.", "zero_point_terms": "They are harmonic, from the vibrations of 8 atoms at and around the reacting bonds, with all the others held. Each is for r²SCAN+rVV10's own states, and needn't suit a method whose value is between others.", "warnings": "The optimiser's points go through the program's interface for dynamics, which can warn of a trajectory's energy whenever the search jumps to an unrelated structure. A real change of electronic state at a given structure shows against its single point, and is then listed as a doubt."}, "known_errors": ["This sort of step missed our check against measurements. Against 4 measured apparent activation energies, of silanes with silica's OH and of water with Al–CH₃, with zero-point terms added, r²SCAN+rVV10 was off by 0.27 eV on average (31% of their mean size), and too low in 2. On the same structures the error was 0.26 eV (30%) in HSE06-D3(BJ), 0.28 eV (33%) in rev-vdW-DF2, 0.48 eV (56%) in RPBE. Of 5 differences over 0.3 eV between those cases, r²SCAN+rVV10 had the right sign in 3, and was off by 0.45 eV (55%) on average. One reference was measured in supercritical CO₂, and one is our slope through two measured rates. No barrier of a metal precursor, or on a nitride, was checked. As a rough test of energies, one molecule's ligand exchanges in r²SCAN+rVV10 released this share of a whole cycle's measured heat, which includes the film's condensation: 72% for Al₂O₃.", "In 97 random steps of this kind, searched with one potential, a second search with twice the tries found a path more than 0.1 eV lower, or one with no barrier, in 16, where barriers averaged 0.9 eV. Three slower ones hadn't ended, and neither search can find a mechanism that wasn't among its routes.", "On our structures, mostly of non-metals, VASP's single points repeated 133 of r²SCAN+rVV10's barriers to 0.008 eV on average (1% of their mean size), and 159 reaction energies to 0.012 eV (1%). A finer k-mesh moved such values by under 0.01 eV on average (under 1%), and by 0.17 eV at most.", "Energies are electronic ones, extrapolated to no smearing, with no zero-point, thermal or entropy terms and no spin–orbit coupling. They hold for this slab and coverage, and the slab's size wasn't varied for this case."], "doubts": ["Some of these results are doubtful; see the notes after them."], "reacting_bonds": {"site_and_mechanism": "at an OH bonded to one Ga, with that group's own hydrogen", "bonds_to_form": ["H165–Cl171", "Sn169–O160"], "bonds_to_break": ["O160–H165"], "bonds_free_to_break_or_stay": ["Sn169–Cl171"]}, "outcome": "One saddle was found on the path. The path's largest rise is from the adsorbed complex to the products apart.", "values": [{"quantity": "barrier"}, {"quantity": "saddle's energy from the gas"}, {"quantity": "reverse barrier"}, {"quantity": "largest rise", "definition": "Each method's own largest rise from one state to a later one, between the reactants and the products, among the states that it calculated. In r²SCAN+rVV10 it's from the adsorbed complex to the products apart.", "eV": {"r²SCAN+rVV10": 1.44, "HSE06-D3(BJ)": 1.42, "rev-vdW-DF2": 1.24, "RPBE": 1.3, "ωB97M-V": 1.38}, "agreement": "The slab's 4 methods with dispersion span 0.20 eV, or 14% of r²SCAN+rVV10's value.", "zero_point_term_to_add_eV": {"r²SCAN+rVV10": -0.15}}, {"quantity": "adsorption energy", "definition": "The energy of the adsorbed complex less that of the reactants apart. It's negative where the gas binds, before it reacts. Only places near the reacting sites were searched.", "eV": {"r²SCAN+rVV10": -1.9, "HSE06-D3(BJ)": -1.88, "rev-vdW-DF2": -1.49, "RPBE": -0.19, "ωB97M-V": -1.81}, "agreement": "The slab's 4 methods with dispersion agree on the sign, and span 0.41 eV, or 22% of r²SCAN+rVV10's value. RPBE, without dispersion, has the same sign as r²SCAN+rVV10.", "zero_point_term_to_add_eV": {"r²SCAN+rVV10": 0.04}}, {"quantity": "reaction energy", "definition": "The energy of the products apart less that of the reactants apart. It's negative where the step releases energy. The surface after was relaxed from this path's end, and may not be in its lowest form.", "eV": {"r²SCAN+rVV10": -0.46, "HSE06-D3(BJ)": -0.46, "rev-vdW-DF2": -0.25, "RPBE": 0.6, "ωB97M-V": -0.43}, "agreement": "The slab's 4 methods with dispersion agree on the sign, and span 0.21 eV, or 46% of r²SCAN+rVV10's value. RPBE, without dispersion, has the opposite sign to r²SCAN+rVV10.", "zero_point_term_to_add_eV": {"r²SCAN+rVV10": -0.11}}, {"quantity": "reaction energy to the lowest product found", "definition": "The same equation's energy, to the lowest product of a separate search over sites and conformers, which a learned potential proposed and DFT relaxed. No path to that product was calculated. This case's series take this value. Its route or site, before it relaxed: at an OH bonded to two Ga, with that group's own hydrogen, from a start that also touches an OH bonded to one Ga. In it O135 is bonded to Ga109, Ga127 and Sn169; O155 is bonded to H161, Ga127 and Sn169; Sn169 is bonded to O135, O153, O155, Cl171, Cl173 and Cl172.", "eV": {"r²SCAN+rVV10": -1.3, "HSE06-D3(BJ)": -1.25, "rev-vdW-DF2": -0.89, "RPBE": 0.28, "ωB97M-V": -1.34}, "agreement": "The slab's 4 methods with dispersion agree on the sign, and span 0.45 eV, or 35% of r²SCAN+rVV10's value. RPBE, without dispersion, has the opposite sign to r²SCAN+rVV10."}, {"quantity": "reaction energy before anything leaves", "definition": "The energy of the path's end less that of the reactants apart.", "eV": {"r²SCAN+rVV10": -0.68, "HSE06-D3(BJ)": -0.63, "rev-vdW-DF2": -0.36, "RPBE": 0.95, "ωB97M-V": -0.57}, "agreement": "The slab's 4 methods with dispersion agree on the sign, and span 0.32 eV, or 47% of r²SCAN+rVV10's value. RPBE, without dispersion, has the opposite sign to r²SCAN+rVV10.", "zero_point_term_to_add_eV": {"r²SCAN+rVV10": -0.06}}, {"quantity": "desorption energy of what leaves", "definition": "The energy of the products apart less that of the path's end. It includes the surface's relaxation afterwards, and no barrier to it was searched for.", "eV": {"r²SCAN+rVV10": 0.22, "HSE06-D3(BJ)": 0.17, "rev-vdW-DF2": 0.11, "RPBE": -0.35, "ωB97M-V": 0.14}, "agreement": "The slab's 4 methods with dispersion agree on the sign, and span 0.11 eV, or 50% of r²SCAN+rVV10's value. RPBE, without dispersion, has the opposite sign to r²SCAN+rVV10.", "zero_point_term_to_add_eV": {"r²SCAN+rVV10": -0.05}}], "notes": ["O160–H165 parted between intermediate 1 and the path's end, along a rough scan that rose by 0.01 eV at most and stayed below the highest saddle.", "Where two minima follow each other on the path, the saddle between them wasn't located. They can differ in conformation or in bonding."], "states": {"about": "All of these are r²SCAN+rVV10's, unless a key names another method. An atom's number is its place in the cell, and a bonded neighbour is any atom within about 1.3 times the sum of the covalent radii, which at a saddle can be a mere contact. Energies count from the surface before the step, with any arriving gas far away. An imaginary wavenumber is from DFT's curvature along a direction that the optimiser's model gave, so its size is a lower limit. Stiff vibrations are the harmonic ones above 1300 cm⁻¹, of the atoms around the reacting bonds alone. A slab's gap and edges are those of the whole thin slab at its k-points, surface states and underside included, so they aren't the material's own. Where a molecule has no bound empty level, its LUMO is a state of its box. The dipole is the whole cell's, and is positive where its positive end is on top.", "in_order": [{"state": "the surface before the step", "is": "a minimum", "lengths_Å": {"O160–H165": 0.97}, "stiff_vibrations_per_cm": [3764], "bonded_neighbours_Å": {"O160": "H165 0.97, Ga144 1.80", "H165": "O160 0.97"}, "bader_charges_e": {"O160": -1.25, "H165": 0.6}, "gap_eV": {"r²SCAN+rVV10": 3.46, "HSE06-D3(BJ)": 4.69}, "band_edges_from_the_vacuum_eV": {"r²SCAN+rVV10": {"highest_filled": -6.92, "lowest_empty": -3.46}, "HSE06-D3(BJ)": {"highest_filled": -7.78, "lowest_empty": -3.09}}, "dipole_e_Å": -0.04}, {"state": "the arriving gas", "is": "a molecule of SnCl₄", "lengths_Å": {"Sn169–Cl171": 2.3}, "bonded_neighbours_Å": {"Sn169": "Cl173 2.30, Cl171 2.30, Cl172 2.30, Cl170 2.30", "Cl171": "Sn169 2.30"}, "bader_charges_e": {"Sn169": 2.08, "Cl171": -0.52}, "homo_lumo_gap_eV": {"r²SCAN+rVV10": 4.75, "HSE06-D3(BJ)": 5.72}}, {"state": "the adsorbed complex", "is": "a minimum off the path, the lowest that was found with the gas whole, which may lie at another site", "energy_eV": -1.9, "lengths_Å": {"Sn169–Cl171": 2.48, "Sn169–O160": 2.14, "Sn169–O157": 2.15}, "stiff_vibrations_per_cm": [3038], "bonded_neighbours_Å": {"O157": "H163 1.00, Ga141 1.83, Sn169 2.15", "O160": "H165 1.00, Ga144 1.83, Sn169 2.14", "Sn169": "O160 2.14, O157 2.15, Cl170 2.35, Cl173 2.35, Cl172 2.48, Cl171 2.48", "Cl171": "Sn169 2.48"}, "bader_charges_e": {"O157": -1.3, "O160": -1.31, "Sn169": 2.3, "Cl171": -0.64, "sum over the atoms from the gas": -0.13}, "gap_eV": {"r²SCAN+rVV10": 3.01, "HSE06-D3(BJ)": 4.01}, "dipole_e_Å": -1.2, "other_bonds_since_the_reactants": "O157–Sn169 formed"}, {"state": "the path's start", "is": "a minimum", "energy_eV": -1.86, "lengths_Å": {"H165–Cl171": 3.76, "Sn169–O160": 2.16, "O160–H165": 0.99, "Sn169–Cl171": 2.45}, "other_bonds_since_the_reactants": "O157–Sn169 formed"}, {"state": "the saddle", "is": "a saddle", "energy_eV": -0.59, "lengths_Å": {"H165–Cl171": 1.71, "Sn169–O160": 2.03, "O160–H165": 1.08, "Sn169–Cl171": 3.42}, "angles_deg": {"O160–H165–Cl171": 165, "Sn169–Cl171–H165": 41, "H165–O160–Sn169": 97, "Cl171–Sn169–O160": 54}, "imaginary_wavenumber_per_cm": 45, "stiff_vibrations_per_cm": [1380, 1819], "bonded_neighbours_Å": {"O160": "H165 1.08, Ga144 1.85, Sn169 2.03", "H165": "O160 1.08", "Sn169": "O160 2.03, O157 2.15, Cl170 2.32, Cl172 2.36, Cl173 2.37", "Cl171": "none"}, "bader_charges_e": {"O160": -1.27, "H165": 0.57, "Sn169": 2.29, "Cl171": -0.7}, "gap_eV": {"r²SCAN+rVV10": 2.71, "HSE06-D3(BJ)": 3.66}, "dipole_e_Å": -0.83, "other_bonds_since_the_reactants": "Ga141–O159 and O157–Sn169 formed"}, {"state": "intermediate 1", "is": "a minimum", "energy_eV": -0.64, "lengths_Å": {"H165–Cl171": 1.61, "Sn169–O160": 2.0, "O160–H165": 1.16, "Sn169–Cl171": 3.9}, "other_bonds_since_the_reactants": "Ga141–O159 and O157–Sn169 formed"}, {"state": "the path's end", "is": "a minimum", "energy_eV": -0.68, "lengths_Å": {"H165–Cl171": 1.35, "Sn169–O160": 1.95, "O160–H165": 1.61, "Sn169–Cl171": 4.07}, "stiff_vibrations_per_cm": [1987], "bonded_neighbours_Å": {"O160": "Ga144 1.81, Sn169 1.95", "H165": "Cl171 1.35", "Sn169": "O160 1.95, O157 2.17, Cl170 2.33, Cl172 2.38, Cl173 2.38", "Cl171": "H165 1.35"}, "bader_charges_e": {"O160": -1.27, "H165": 0.42, "Sn169": 2.29, "Cl171": -0.47}, "gap_eV": {"r²SCAN+rVV10": 3.43, "HSE06-D3(BJ)": 4.65}, "dipole_e_Å": -0.62, "other_bonds_since_the_reactants": "Ga141–O159 and O157–Sn169 formed"}, {"state": "the surface after the step", "is": "a minimum", "lengths_Å": {"Sn169–O160": 1.98}, "bonded_neighbours_Å": {"O160": "Ga144 1.81, Sn169 1.98", "Sn169": "O160 1.98, O157 2.15, Cl172 2.31, Cl170 2.35, Cl173 2.43"}, "bader_charges_e": {"O160": -1.27, "Sn169": 2.28}, "gap_eV": {"r²SCAN+rVV10": 3.44, "HSE06-D3(BJ)": 4.5}, "band_edges_from_the_vacuum_eV": {"r²SCAN+rVV10": {"highest_filled": -7.78, "lowest_empty": -4.34}, "HSE06-D3(BJ)": {"highest_filled": -8.48, "lowest_empty": -3.99}}, "dipole_e_Å": -0.7, "other_bonds_since_the_reactants": "O157–Sn169 formed"}, {"state": "the leaving gas", "is": "a molecule of HCl", "lengths_Å": {"H165–Cl171": 1.28}, "stiff_vibrations_per_cm": [2971], "bonded_neighbours_Å": {"H165": "Cl171 1.28", "Cl171": "H165 1.28"}, "bader_charges_e": {"H165": 0.29, "Cl171": -0.29}, "homo_lumo_gap_eV": {"r²SCAN+rVV10": 7.77, "HSE06-D3(BJ)": 8.29}}]}, "structures": {"about": "Positions in Å of the reacting groups and the atoms that hold them, with the vacuum along +z. The slab is periodic in its plane, so two bonded atoms may be printed a cell apart. The minima and saddles are r²SCAN+rVV10's.", "the path's start": "Ga144 4.38 10.72 15.72; O157 1.52 12.10 17.37; O160 4.33 11.64 17.31; H165 5.26 11.75 17.62; Sn169 2.96 11.89 18.96; Cl170 1.23 12.30 20.49; Cl171 2.44 9.50 18.69; Cl172 3.48 14.28 18.61; Cl173 4.84 11.55 20.35", "the saddle": "Ga144 4.43 10.81 15.73; O157 1.98 12.52 17.67; O160 4.66 11.61 17.38; H165 4.80 10.75 18.03; Sn169 3.81 12.82 18.78; Cl170 2.45 12.48 20.63; Cl171 4.60 9.52 19.21; Cl172 3.99 15.12 18.28; Cl173 5.91 12.83 19.89", "the path's end": "Ga144 4.44 10.80 15.78; O157 1.97 12.49 17.65; O160 4.68 11.43 17.46; H165 5.48 10.26 18.23; Sn169 3.84 12.64 18.73; Cl170 2.59 11.77 20.50; Cl171 6.08 9.25 18.90; Cl172 3.78 14.99 18.37; Cl173 5.90 12.87 19.90"}, "notes_on_the_results": {"doubts": ["This path's product lies 0.8 eV above the lowest that was found in r²SCAN+rVV10, so the rise to it is this path's alone, and the step's may be far lower."]}, "run_times": ["search for the step's paths with the learned potential PET-MAD and D3(BJ) (173 atoms): 10,650 s on 16 vCPUs (AMD EPYC).", "first guesses at the step's saddles with the learned potential PET-MAD and D3(BJ) (173 atoms): 622 s on 16 vCPUs (AMD EPYC).", "searches for saddles and their ends with a learned potential, and not DFT, 3 runs (173 atoms): 35 to 553 s each on one shared H100.", "turning groups about their bonds, with no energies: 3 s on 4 vCPUs (AMD EPYC).", "relaxations with a learned potential, and not DFT, 2 runs (171 to 173 atoms): 45 to 46 s each on one shared H100.", "checks of the proposed structures with the learned potential PET-MAD and D3(BJ), 2 runs (173 atoms): 42 to 583 s each on 8 vCPUs (AMD EPYC, Intel Xeon).", "r²SCAN+rVV10 relaxation in our DFT code, with the learned potential PET-MAD choosing the steps, 10 runs (168 to 173 atoms): 39 to 211 s each on 16 vCPUs (AMD EPYC, Intel Xeon).", "r²SCAN+rVV10 single point in our DFT code, with a search for lower electronic states, 14 runs (168 to 173 atoms): 55 to 161 s each on 16 vCPUs (AMD EPYC, Intel Xeon).", "r²SCAN+rVV10 relaxation of a molecule in our DFT code, with the learned potential PET-MAD choosing the steps, 2 runs (2 to 5 atoms): 23 to 30 s each on 8 vCPUs (AMD EPYC, Intel Xeon).", "r²SCAN+rVV10 single point of a molecule in our DFT code, with a search for lower electronic states, 2 runs (2 to 5 atoms): 26 to 35 s each on 8 vCPUs (AMD EPYC, Intel Xeon).", "r²SCAN+rVV10 search for saddles and their ends in our DFT code, with the learned potential PET-MAD choosing the steps (173 atoms): 6,104 s on 16 vCPUs (Intel Xeon).", "search for the lowest product with the learned potential PET-MAD and D3(BJ) (173 atoms): 951 s on 16 vCPUs (AMD EPYC).", "rev-vdW-DF2 single point in our DFT code, with a search for lower electronic states, 2 runs (168 to 171 atoms): 60 to 71 s each on 16 vCPUs (AMD EPYC).", "RPBE single point in our DFT code, with a search for lower electronic states, 2 runs (168 to 171 atoms): 45 to 49 s each on 16 vCPUs (AMD EPYC, Intel Xeon).", "HSE06-D3(BJ) single point in our DFT code, with a search for lower electronic states (171 atoms): 559 s on 16 vCPUs (AMD EPYC).", "ωB97M-V single point in our DFT code, with a search for lower electronic states (171 atoms): 35 s on one H100.", "rev-vdW-DF2 single point of a molecule in our DFT code, with a search for lower electronic states, 2 runs (2 to 5 atoms): 39 s each on 8 vCPUs (Intel Xeon).", "RPBE single point of a molecule in our DFT code, with a search for lower electronic states, 2 runs (2 to 5 atoms): 24 to 34 s each on 8 vCPUs (Intel Xeon).", "HSE06-D3(BJ) single point of a molecule in our DFT code, with a search for lower electronic states, 2 runs (2 to 5 atoms): 42 to 83 s each on 8 vCPUs (Intel Xeon).", "ωB97M-V single point of a molecule in our DFT code, with a search for lower electronic states, 2 runs (2 to 5 atoms): 107 to 120 s each on 8 vCPUs (Intel Xeon).", "HSE06-D3(BJ) single point in our DFT code, with a search for lower electronic states (168 atoms): 18 s on one H200.", "ωB97M-V single point in our DFT code, with a search for lower electronic states (168 atoms): 33 s on one H200.", "rev-vdW-DF2 single points on 4 structures in our DFT code, with a search for lower electronic states (173 atoms): 358 s on 16 vCPUs (AMD EPYC).", "RPBE single points on 4 structures in our DFT code, with a search for lower electronic states (173 atoms): 334 s on 16 vCPUs (Intel Xeon).", "HSE06-D3(BJ) single points on 4 structures in our DFT code, with a search for lower electronic states (173 atoms): 68 s on one H100.", "ωB97M-V single points on 4 structures in our DFT code, with a search for lower electronic states (173 atoms): 194 s on one H100.", "r²SCAN+rVV10 force constants by finite differences in our DFT code, 5 runs (168 to 173 atoms): 380 to 2,392 s each on 16 vCPUs (AMD EPYC, Intel Xeon).", "r²SCAN+rVV10 force constants by finite differences in our DFT code, 2 runs (2 to 5 atoms): 83 to 289 s each on 8 vCPUs (Intel Xeon)."]}